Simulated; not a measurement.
{"formula": "TaMoB", "space_group": "Cmcm", "property": "relaxed structure and formation energy", "method": {"name": "r²SCAN", "program": "dft", "known_error": "On alloys and other crystals with few anions or none in our tests, it missed measured formation enthalpies by 0.05 eV per atom and volumes by 1.5% on average. Its competing phases and elements may have used any of our builds. Put on one zero, their energies agreed within 0.13 meV per atom in nine of ten, but about one magnetic run in fifty ended in another state."}, "notes": ["A learned potential took the relaxation's first steps, and DFT finished it. No distortion of lower symmetry was looked for, except any that an order of spins or orbitals brings, so the crystal may be unstable against one.", "The values with spin–orbit coupling rest on a further run, with no atom moved. All the others leave it out.", "The hull is built from a list of measured and predicted phases of these elements, in the same method. Most of those were relaxed by a learned potential and then loosely by DFT, which in a few left the potential's cell as it was.", "In our tests the cohesive energies of 22 transition metals missed by 0.4 eV per atom on average, and a compound carries its elements' errors in proportion.", "The states at the Fermi level are averaged over about 0.1 eV.", "The formation energy is relative to bcc Ta, bcc Mo and α-rhombohedral B.", "Our list of phases has no other structure of this formula, so none was compared."], "values": {"formation_energy_eV_per_atom": -0.599, "energy_above_hull_meV_per_atom": 42, "cohesive_energy_eV_per_atom": 7.19, "band_gap_eV": 0.0, "states_at_fermi_level_per_eV_per_atom": 0.34, "unenhanced_sommerfeld_coefficient_mJ_per_K2_per_mol_of_atoms": 0.79, "density_g_per_cm3": 12.47, "volume_Å3_per_atom": 12.77, "magnetic_order": "none", "formation_energy_with_spin_orbit_eV_per_atom": -0.602, "band_gap_with_spin_orbit_eV": 0.0, "states_at_fermi_level_with_spin_orbit_per_eV_per_atom": 0.3, "dimensions_of_bonding": 3, "is_polar": false, "nearest_neighbours_Å": {"B–B": 1.89, "Ta–B": 2.39, "Mo–B": 2.48}, "neighbours": {"Ta": "6 B (4 at 2.39 and 2 at 2.43 Å), 5 Mo (4 at 2.84 and 1 at 3.17 Å) and 6 Ta (2 at 3.02, 2 at 3.16 and 2 at 3.25 Å)", "Mo": "1 B at 2.48 Å, 8 Mo (4 at 2.70, 2 at 3.16 and 2 at 3.25 Å) and 5 Ta (4 at 2.84 and 1 at 3.17 Å)", "B": "2 B at 1.89 Å (113° apart), 6 Ta (4 at 2.39 and 2 at 2.43 Å) and 1 Mo at 2.48 Å"}, "lowest_mixture_of_other_formulas": [{"formula": "Ta2MoB2", "space_group": "P4/mbm", "share_of_atoms": 0.833, "formation_energy_eV_per_atom": -0.769, "structure_is_by_analogy": true}, {"formula": "Mo", "share_of_atoms": 0.167}], "energy_above_that_mixture_meV_per_atom": 42}, "structure": {"cell": {"a": 3.25, "b": 14.905, "c": 3.162}, "sites": [["Ta", "4c", 0, 0.0864, 0.25], ["Mo", "4c", 0, 0.299, 0.25], ["B", "4c", 0, 0.4652, 0.25]], "relaxed_in": "r²SCAN", "before_relaxation": {"source": "a calculated one from the Alexandria database", "space_group": "Cmcm", "cell": {"a": 3.27, "b": 14.971, "c": 3.176}, "sites": [["Ta", "4c", 0, 0.0862, 0.25], ["Mo", "4c", 0, 0.299, 0.25], ["B", "4c", 0, 0.4655, 0.25]]}}, "notes_on_the_results": {"notes": ["The relaxed crystal is itself among the listed phases, one from Alexandria.", "No lower state came from starting with parallel spins."]}, "run_times": {"relaxation_and_ground_state": ["The learned potential PET-MAD, first guess at the structure, which DFT may not use (6 atoms): 13 s on 4 vCPUs (AMD EPYC).", "r²SCAN single point, 5 runs (6 atoms): from 5 s (120 k-points, spin-polarised) to 24 s (432 k-points, spin-polarised, light settings) on 4 vCPUs, summing to 60 s.", "r²SCAN relaxation, 2 runs (6 atoms): 12 s (1,200 k-points, 4 steps) and 17 s (512 k-points, 6 steps) on 4 vCPUs (AMD EPYC).", "r²SCAN single point with band energies (6 atoms, 576 k-points, bands at 456 k-points): 24 s on 4 vCPUs (AMD EPYC 7R13).", "r²SCAN single point with density of states (6 atoms, 240 k-points, 1,920-point k-mesh for the density of states): 8 s on 4 vCPUs (Intel Xeon 6975P-C).", "r²SCAN+SOC single point with density of states (6 atoms, 240 k-points, 1,920-point k-mesh for the density of states): 3 s on one H100 GPU.", "Together these used 8.9 vCPU-minutes and 3 s of an H100."]}}